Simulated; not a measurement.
{"formula": "Bi2MgInO6", "space_group": "R3", "property": "electric field gradients and quadrupole couplings", "method": {"name": "r²SCAN", "program": "dft", "known_error": "In our tests on 74 crystals, none a known magnet or with a U, 83 quadrupole couplings lay typically 10% from the measured ones, but small ones can be far off, and in four salts with nearly degenerate d orbitals Fe's Mössbauer splittings were mostly 1.6 to 3 times too large."}, "notes": ["The gradients are for atoms at rest. Vzz is the tensor's principal value of largest size. A coupling is the size of eQVzz/h, for the isotope's tabulated quadrupole moment Q (Stone, IAEA, INDC(NDS)-0833, 2021, and for Bi arXiv:2503.19488). A site's number counts its element's sites in the structure's order. The gradients are calculated with harder PAW data than usual, which can change the gradients at elements other than Bi by about a tenth.", "Spin–orbit coupling is left out, which can move the gradients at and beside Bi and In. In our tests it moved some heavy elements' by next to nothing, and Bi's in Bi₂Se₃ by over half.", "The gradients are those of the magnetic state, whose order, uneven filling of the orbitals or slight distortion can give a site a gradient or an asymmetry that the structure's symmetry forbids. Where it makes a site's atoms differ, the largest is given. An NQR line leaves out the hyperfine field of that order, which would split it.", "The remaining notes are on the crystal's structure and ground state.", "The gap of an oxide of Zn, Cd, In or tetravalent Sn in r²SCAN is often half the real one.", "r²SCAN can choose the wrong magnetic order, or give one to a crystal that really has none."], "caution": "Some of these results are doubtful; see the notes after them.", "structure": {"cell": {"a": 5.666, "c": 14.565}, "sites": [["Bi", "3a", 0, 0, 0], ["Bi", "3a", 0, 0, 0.4911], ["Mg", "3a", 0, 0, 0.7106], ["In", "3a", 0, 0, 0.2133], ["O", "9b", 0.063, 0.6969, 0.2771], ["O", "9b", 0.0782, 0.3586, 0.7733]], "relaxed_in": "r²SCAN", "starting_structure": "a calculated one from the Alexandria database"}, "values": {"sites": {"Bi1": {"Vzz_1e21_V_per_m2": -11.8, "asymmetry": 0.0, "Vzz_axis": "along c", "isotope": "209Bi", "quadrupole_coupling_size_MHz": 120, "highest_NQR_line_MHz": 20.0}, "Bi2": {"Vzz_1e21_V_per_m2": 0.42, "asymmetry": 0.0, "Vzz_axis": "along c", "isotope": "209Bi", "quadrupole_coupling_size_MHz": 4.25, "highest_NQR_line_MHz": 0.708}, "Mg": {"Vzz_1e21_V_per_m2": 0.67, "asymmetry": 0.0, "isotope": "25Mg", "quadrupole_coupling_size_MHz": 3.23, "highest_NQR_line_MHz": 0.968}, "In": {"Vzz_1e21_V_per_m2": 3.32, "asymmetry": 0.0, "isotope": "115In", "quadrupole_coupling_size_MHz": 61.9, "highest_NQR_line_MHz": 10.3}, "O1": {"Vzz_1e21_V_per_m2": -5.48, "asymmetry": 0.88, "isotope": "17O", "quadrupole_coupling_size_MHz": 3.39, "highest_NQR_line_MHz": 0.915}, "O2": {"Vzz_1e21_V_per_m2": 4.64, "asymmetry": 0.43, "isotope": "17O", "quadrupole_coupling_size_MHz": 2.87, "highest_NQR_line_MHz": 0.833}}}, "ground_state": {"method": "r²SCAN", "program": "dft", "energy_above_hull_meV_per_atom": 85, "magnetic_order": "ferromagnetic", "kind_of_order_is_decided_in_this_method": false}, "notes_on_the_results": {"notes": ["By Löwdin's projections, Bi1's p orbital along the axis of Vzz holds 0.58 electrons, and the two across it 0.56 each on average; Bi2's p orbital along the axis of Vzz holds 0.55 electrons, and the two across it 0.53 each on average. These counts move charge from anions to cations, so they compare only between sites with like neighbours, and to about 0.03 electron. In our tests an imbalance of under 0.2 electron followed the gradient poorly.", "Where the asymmetry is near 1, Vzz's sign and axis say little.", "The remaining notes are on the crystal's structure and ground state.", "The magnetic order is undecided, since the lowest states are too close to rank with confidence.", "The gap depends on the order: in r²SCAN and on the same k-points, another state, with opposed spins and no net moment, has a gap that is 0.08 eV wider.", "By the formula's charges, its Bi has a partly filled s shell, so in the real crystal those ions may split into two valences, and have no moments. In our tests the lowest forms of BaBiO₃, SrBiO₃ and BiO₂ had two Bi sites and no moments."]}, "run_times": {"this_property": ["r²SCAN single point with electric field gradients (10 atoms, 392 k-points, spin-polarised, 800 eV cutoff): 37 s on 16 vCPUs (AMD EPYC).", "r²SCAN single point (10 atoms, 392 k-points, spin-polarised): 22 s on 16 vCPUs (AMD EPYC).", "Together these used 16 vCPU-minutes."]}}